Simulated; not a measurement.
{"formula": "Fe3Ni3Si2", "space_group": "Pmmm", "property": "plasma frequency and Fermi velocity", "method": {"name": "r²SCAN", "program": "The DFT code and BoltzTraP2 26.3.1", "known_error": "In our tests on 28 metals, its plasma frequencies missed the measured ones by 13% in the median and were mostly too high, most of all in the magnets Fe and FeSn, at 1.7 and 2.6 times the measured."}, "notes": ["BoltzTraP2 interpolated the bands from 1400 irreducible k-points. The sums over the Fermi surface are at 300 K, without spin–orbit coupling. The plasma frequency is Drude's, unscreened. All electrons are taken to have one mean free path λ, which isn't calculated. Correlations that make electrons heavier are left out.", "These are the figures of the magnetic order that is given, and can change much with that order.", "The remaining notes are on the crystal's structure and ground state.", "r²SCAN puts the magnetic metals Cr, Fe and Co too low in energy beside many of their compounds, so one that has been made can seem unstable, most of all where that element is among its competing phases.", "r²SCAN can give a metal moments that are too large, or that the real one lacks, and can choose the wrong order."], "caution": "The crystal's structure or ground state is in some doubt; see the notes after the results.", "values": {"plasma_frequency_eV": 2.24, "rms_fermi_velocity_1e5_m_per_s": 1.96, "resistivity_times_mean_free_path_1e-16_ohm_m2": 22.6, "lowest_plasma_frequency_eV": 1.65, "highest_plasma_frequency_eV": 2.66, "resistivity_times_mean_free_path_along_best_axis_1e-16_ohm_m2": 16.7, "resistivity_times_mean_free_path_along_worst_axis_1e-16_ohm_m2": 33.1}, "structure": {"cell": {"a": 3.436, "b": 3.648, "c": 7.02}, "sites": [["Fe", "1a", 0, 0, 0], ["Fe", "2s", 0.5, 0, 0.2488], ["Ni", "1c", 0, 0, 0.5], ["Ni", "1f", 0.5, 0.5, 0], ["Ni", "1h", 0.5, 0.5, 0.5], ["Si", "2r", 0, 0.5, 0.2568]], "relaxed_in": "r²SCAN", "starting_structure": "a calculated one from the Materials Project"}, "ground_state": {"method": "r²SCAN", "program": "dft", "energy_above_hull_meV_per_atom": 73, "magnetic_order": "antiferromagnetic"}, "notes_on_the_results": {"notes": ["The plasma frequency is 2.66 eV along a, 2.28 along b and 1.65 along c, with a root mean square of 2.24. On their own k-mesh, these sums have 0.54 states per eV and atom at the Fermi level.", "The resistivity times λ is 16.7 × 10⁻¹⁶ Ω m² along a, 23.4 along b and 33.1 along c, with a harmonic mean of 22.6.", "The remaining notes are on the crystal's structure and ground state.", "Another structure of this formula, one built by analogy with a form of Fe₃Co₃Si₂, in space group R3m, lies 21 meV per atom below the crystal."]}, "run_times": {"this_property": ["r²SCAN single point with band energies, 11 runs (16 atoms, 504 k-points, spin-polarised): from 31 s (bands at 96 k-points) to 85 s (bands at 350 k-points) on 16 vCPUs, summing to 9.5 min.", "BoltzTraP2, band interpolation and Boltzmann transport, 4 runs (16 atoms, 24 bands): from 5 s (96 irreducible k-points) to 25 s (1,400 irreducible k-points) on 4 vCPUs (Intel Xeon), summing to 41 s.", "Together these used 2.6 vCPU-hours."]}}